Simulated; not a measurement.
{"formula": "Rb9Au3O2", "space_group": "P-3m1", "property": "band gap", "method": {"name": "HSE06, without phonons or spin–orbit coupling, but for the values that name the coupling", "program": "dft", "known_error": "In our tests HSE06 closed several narrow gaps, of up to 0.3 eV, and an optical one of 0.75 eV. A zero can also be false where the real crystal has a lower symmetry."}, "notes": ["The calculation keeps the crystal's symmetry, so it could miss a gap that needs orbitals or charges to order, or atoms to pair."], "values": {"band_gap_eV": 0.0, "band_gap_with_spin_orbit_eV": 0.0}, "structure": {"cell": {"a": 7.874, "c": 9.664}, "sites": [["Rb", "3e", 0.5, 0, 0], ["Rb", "6i", 0.1758, 0.8242, 0.3201], ["Au", "1a", 0, 0, 0], ["Au", "2d", "1/3", "2/3", 0.6521], ["O", "2d", "1/3", "2/3", 0.168]], "relaxed_in": "r²SCAN", "starting_structure": "a calculated one from the Alexandria database"}, "ground_state": {"method": "r²SCAN", "program": "dft", "energy_above_hull_meV_per_atom": 25, "band_gap_eV": 0.0, "band_gap_with_spin_orbit_eV": 0.0, "magnetic_order": "none"}, "notes_on_the_results": {"notes": ["When HSE06 is made self-consistent with spin–orbit coupling, there is still no gap."]}, "run_times": {"this_property": ["HSE06 single point with band energies (14 atoms, 36 k-points, bands at 7 k-points): 27 s on 16 vCPUs (AMD EPYC).", "r²SCAN+SOC single point with band energies (14 atoms, 72 k-points, with a search for the band edges over many further k-points): 41 s on 16 vCPUs (Intel Xeon).", "HSE06+SOC single point with band energies (14 atoms, 36 k-points, bands at 2 k-points): 5.6 min on 32 vCPUs (Intel Xeon).", "Together these used 3.3 vCPU-hours."]}}